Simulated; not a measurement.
{"formula": "In7AlP8", "space_group": "F-43m", "property": "quasiparticle band gap", "method": {"name": "G₀W₀ from r²SCAN, without phonons or spin–orbit coupling, but for the values that name the coupling", "program": "dft", "known_error": "In our tests on 16 semiconductors with heavy atoms, none an oxide, G₀W₀ from r²SCAN missed the measured band gap by 0.2 eV on average without spin–orbit coupling, and by 0.13 with it."}, "notes": ["Whether the gap is direct is left open, since the calculated cell is nearly 8 copies of a smaller one, whose bands it folds together.", "For the gap with spin–orbit coupling, each band edge is moved as the coupling moves it in r²SCAN.", "The DFT code gives the quasiparticle levels, and our own scripts extrapolate them in plane waves and k-points and interpolate them onto a denser mesh of k-points."], "structure": {"cell": {"a": 11.663}, "sites": [["In", "4a", 0, 0, 0], ["In", "24g", 0.0006, 0.25, 0.25], ["Al", "4b", 0.5, 0.5, 0.5], ["P", "16e", 0.3806, 0.3806, 0.3806], ["P", "16e", 0.875, 0.875, 0.875]], "relaxed_in": "r²SCAN+rVV10", "starting_structure": "an ordered model of a disordered alloy, made by putting other elements into a structure from the Materials Project or the Crystallography Open Database and relaxing it with the learned potential PET-OMat"}, "values": {"band_gap_eV": 1.75, "gap_type": null, "least_direct_gap_eV": null, "numerical_error_eV": 0.06, "quasiparticle_weight_at_valence_top": 0.77, "quasiparticle_weight_at_conduction_bottom": 0.79, "gap_between_the_same_states_in_r²SCAN_eV": 1.38, "gap_between_the_same_states_with_bare_exchange_eV": 6.6, "band_gap_with_spin_orbit_eV": 1.72}, "ground_state": {"method": "r²SCAN+rVV10", "program": "dft", "energy_above_hull_meV_per_atom": 9, "band_gap_eV": 1.35, "magnetic_order": "none"}, "notes_on_the_results": {"notes": ["G₀W₀ starts from r²SCAN without rVV10, whose gap on this structure is 1.38 eV.", "On 27 k-points, with the screening and the empty bands cut off at 100 eV, G₀W₀'s gap is an unconverged 1.74 eV. Extrapolating the mesh, from 16 and 27 points, changes that by +0.02 eV. Extrapolating the basis, by runs with harder PAW files and cutoffs of up to 260 eV on a coarser mesh, and by a remainder that is fitted to higher cutoffs in small cells, changes it by −0.02 eV. The numerical error is about ±0.06 eV, mostly from the basis."]}, "run_times": {"this_property": ["G₀W₀@r²SCAN quasiparticle energies with their ground state, 4 runs (16 atoms): from 12 s (1 k-point, 968 bands, 100 eV screening cutoff) to 69 s (16 k-points, 968 bands, 100 eV screening cutoff) on 4 vCPUs (AMD EPYC), summing to 2.4 min.", "G₀W₀@r²SCAN quasiparticle energies with their ground state, 2 runs (16 atoms): 36 s (3×3×3 k-mesh, 968 bands, 100 eV screening cutoff) and 46 s (1 k-point, 3,875 bands, 260 eV screening cutoff) on 16 vCPUs (AMD EPYC).", "r²SCAN+rVV10 single point with band energies (16 atoms, 3×3×3 k-mesh, bands at 4 k-points): 11 s on 4 vCPUs (AMD EPYC).", "r²SCAN single point, 2 runs (16 atoms): 6 s (3×3×3 k-mesh) and 10 s (5×5×5 k-mesh) on 4 vCPUs (AMD EPYC).", "r²SCAN single point with band energies, 2 runs (16 atoms, 3×3×3 k-mesh): 11 s (bands at 2 k-points) and 14 s (bands at 22 k-points) on 4 vCPUs (AMD EPYC).", "r²SCAN+SOC single point with band energies (16 atoms, 3×3×3 k-mesh, with a search for the band edges over many further k-points): 12 s on 16 vCPUs (AMD EPYC).", "Together these used 38 vCPU-minutes."]}}